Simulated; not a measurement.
{"formula": "Mg4Ir2GaSi", "space_group": "P-6m2", "property": "electric field gradients and quadrupole couplings", "method": {"name": "r²SCAN", "program": "dft", "known_error": "In our tests on 74 crystals, 83 quadrupole couplings of various elements lay typically 10% from the measured ones, and within 25% four times in five, though small ones can be far off."}, "notes": ["Spin–orbit coupling is left out, which can move the gradients at and beside Ir. In our tests it moved some heavy elements' by next to nothing, and Bi's in Bi₂Se₃ by over half."], "caution": "Some of these results are doubtful; see the notes after them.", "values": {"sites": null}, "structure": {"cell": {"a": 4.228, "c": 8.808}, "sites": [["Mg", "2g", 0, 0, 0.3326], ["Mg", "2h", "1/3", "2/3", 0.167], ["Ir", "1a", 0, 0, 0], ["Ir", "1d", "1/3", "2/3", 0.5], ["Ga", "1e", "2/3", "1/3", 0], ["Si", "1f", "2/3", "1/3", 0.5]], "relaxed_in": "r²SCAN", "starting_structure": "a calculated one from the Open Quantum Materials Database"}, "ground_state": {"method": "r²SCAN", "program": "dft", "energy_above_hull_meV_per_atom": 17, "magnetic_order": "none"}, "notes_on_the_results": {"notes": ["The gradients are for atoms at rest. Vzz is the tensor's principal value of largest size, in 10²¹ V/m², and η its asymmetry. C_Q is the size of eQVzz/h, for ¹⁹¹Ir, which has spin 3/2 and Q = +816 mb (Stone, IAEA, INDC(NDS)-0833, 2021). A site's number counts its element's sites in the structure's order. None is given as a value, since a gradient at Ir didn't settle.", "At Ir1, Vzz = −21.2 along c and η = 0, so ¹⁹¹Ir has C_Q = 418 MHz and its NQR line at 209 MHz.", "The gradient at Ir2 didn't settle, since its Vzz of about −1.13 changes by 2.41 on a coarser mesh of k-points.", "By Löwdin's projections, Ir1's d orbitals hold 8.49 electrons, and dxy + dx²−y² − (dxz + dyz)/2 − dz² is −0.18, with z along the axis of Vzz. These counts move charge from anions to cations, so they compare only between sites with like neighbours, and to about 0.03 electron. A positive imbalance makes Vzz more positive, but uneven p orbitals, which aren't counted, often outweigh it.", "Vzz at other sites: Mg1 −0.71, Mg2 −0.57, Ga +14.5, Si +6.49.", "At another element's site that isn't called unsure, a coarser mesh of k-points may change the gradient by up to a quarter, or by 0.04 × 10²¹ V/m² where it is small."]}, "run_times": {"this_property": ["r²SCAN single point with electric field gradients (8 atoms, 3,610 k-points, 800 eV cutoff): 69 s on 16 vCPUs (AMD EPYC).", "r²SCAN single point with electric field gradients (8 atoms, 1,800 k-points, 800 eV cutoff): 2.0 min on 4 vCPUs (AMD EPYC).", "r²SCAN single point (8 atoms, 864 k-points): 22 s on 4 vCPUs (AMD EPYC).", "Together these used 28 vCPU-minutes."]}}